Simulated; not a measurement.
{"film": "amorphous In–Ti oxide (In:Ti = 5:1)", "defect": "one added H", "series": "Added H atoms in amorphous In–Ti oxide (In:Ti = 5:1), from site to site", "method": "Plane-wave PAW DFT in our DFT code, at the one k-point (¼, ¼, ¼) and at the film's own fixed lattice. r²SCAN found the structures, with the middle of a smooth cutoff at 330 eV in the searches and then at 540 eV. HSE06, DD-PBE0 and HISS are single points at those structures, at 510 eV. DD-PBE0 has 1/ε∞ = 0.24 of exact exchange, by the film's calculated ε∞, and HISS is a double range-separated hybrid. An even number of electrons was relaxed without spin, and then tested for a lower magnetic state in r²SCAN, but in the hybrids' single points only at saddles with a narrow gap, and where Ti has about a fifth or more of r²SCAN's highest filled level. \"HSE06, relaxed\" is no single point, but has each structure converged again in HSE06. At each charge DFT relaxed starting structures about the site, and for a full shell that stayed there a learned potential proposed more. The lowest form at the site was taken, which needn't be the lowest in the cell. Where hops were searched, it then settled, step by step, into any lower minimum that it reaches with its electrons kept, either over less than 0.2 eV or, if that minimum is no hop away, by a way no higher than its lowest hop. Values are for the settled form unless they say otherwise. No search was made for single electrons on one or two Ti ions, which r²SCAN may not hold. H was searched throughout one sphere, of radius 3.5 Å about an O, so its forms lie at different places. At +1 it's a hydroxyl. At −1 it was searched as H⁻ on metal, and separately as a hydroxyl beside two electrons that metals trap within 4.2 Å of the H, and a level takes the lower of those in each method unless it says otherwise. That second search mostly began by drawing two metals together as the O between them made way, or by making room for a lone pair on any Sn, Sb or Ge. It had no learned potential, hops or settling, so how fast its form arises is unknown, and charge 0 wasn't started from it. A hop moves an O or H by over 1.5 Å to another site, or changes what an H is bonded to. It keeps any trapped electrons at every minimum and saddle on its way, and in r²SCAN has a barrier back of at least 0.15 eV. Its barrier is r²SCAN's highest saddle over the start, with no zero-point energy or correction for images. Where it has several, those within 0.1 eV of that one were tested too, and some lower ones, as where its prefactor is large. Its rate adds the waiting time over any of them that lengthens the wait by a quarter or more in some method. An untested one may still be the slowest. A rate is along that one way, and counts no time in any minimum but the start. A hop's end may fall further. A single hop may be undone, so these aren't the activation energies of diffusion. Climbing-image nudged elastic bands (NEBs) ran towards the likeliest neighbouring minima. A saddle was sought at each hump, and any that converged was relaxed down both sides, until saddles, or NEBs with no hump, joined the two ends, or a few rounds had run. The lowest hops found are given, with each sort of end in turn. Rates are from harmonic transition-state theory with quantum modes and no thermal expansion, times Skodje and Truhlar's tunnelling factor for a parabolic barrier. A prefactor is one saddle's rate divided by exp(−barrier/kT), so it includes the zero-point energy, which the barrier leaves out. Every method's rate has r²SCAN's prefactor, in which any other mode within 15 cm⁻¹ of zero counts as 15. The modes are the whole cell's, at the lower cutoff. Structures and charges are r²SCAN's. A metal counts as bonded to O and to H within 2.65 and 2.45 Å for In and 2.55 and 2.3 Å for Ti. A bond to O is broken or made if it passes that by 0.15 Å on both sides. Coordinates are in Å from the O, the vacant site, the H or the middle of two H.", "film's_making": "The film is modelled by 6 cubic and periodic cells of 155 atoms, with no surface and no hydrogen of their own. They're fully oxidised (In at +3, Ti at +4), so no cation dopes them, and they have no carriers. A learned potential cooled each from a melt, at 30 K/ps from 1,900 to 700 K, at no pressure. Its cations began mixed at random, and cells so small can't show whether they would separate. 1 more of this film's cells was dropped for beginning to crystallise. r²SCAN relaxed the cells to zero pressure, though a cube keeps a shear stress, mostly of 1 to 2 GPa, and aged them: it put a vacancy (neutral, and +2) or a proton at each O, or a hydride beside each metal atom, relaxed, undid that and relaxed again, and kept forms that were over 0.04 eV lower with no O–O or metal–metal bond. A wider search can still find lower ones. A sputtered or ALD film isn't made so, and its structure may differ.", "known_errors": "A random sample of defects was repeated, across some tens of amorphous oxides of In or Sn with various other cations. At the same structures, 55 r²SCAN barriers differed in VASP by 0.04 eV (root mean square; 5% of their mean). Against the RPA at the same structures, 227 barriers differed by 14% of their mean in r²SCAN, 8% in HSE06, 7% in DD-PBE0 and 18% in HISS (root mean squares). On average r²SCAN's were 7% lower, and HISS's 7% higher. The following tests are of the same methods in amorphous In–Ga–Zn oxides, and not in this film. At 34 sites r²SCAN's search was repeated with twice the effort and another seed. Of their 50 lowest barriers, 37 stayed within 0.05 eV. The rest moved by a median of 24%, and three several-fold, mostly as the defect began in another form. At the full cutoff and with opposite finite differences, 12 hops' r²SCAN prefactors moved by 0.08 of a decade (root mean square; 20%), but the harmonic approximation itself wasn't tested. Converged again in cells eight times as large, in r²SCAN at the lower cutoff, 61 barriers moved by 0.10 eV (root mean square; 12% of their mean), and most where the defect rearranges the film widely. Nine more had saddles whose filled level lay over r²SCAN's conduction edge or within 0.3 eV of it, and at least four of those ionised. Even with their electrons kept at the defect, the nine fell by 25% on average (17% in HSE06 at those structures), and two by over 75%. ", "lab_check": "Nothing that this method gives for defects in this film has been checked against measurements. Against six measured amorphous oxides with Sn or Mg, HSE06's gaps were on average 31% too narrow, and HISS's and DD-PBE0's 12 and 15% off (root mean squares). What follows is of the same method in oxides of In, Ga and Zn alone. We found no measurement of single hops in a film, or of H⁻'s, so only H⁺'s long-range diffusion was tested. For H⁺ in crystalline In₂O₃, HSE06's diffusivity at 450 °C was 6 times the measured one, within our bar of 30 times, but its activation energy was 44% (0.21 eV) too high, which misses our bar of 25%. In amorphous InGaZnO₄, HSE06's diffusivity (a geometric mean of eight cells) was off from four measured ones by a factor of 12 (from the logarithms' root mean square), within the bar of 30, being about 12 times too low at 100 °C and 19 times too high at 400. Its activation energy was 54% (0.44 eV) over the slope through those four, which misses the bar of 25%, and the other methods' were 46 to 68% over. The search was widened after the first comparison, in which HSE06 had a factor of 14 and 61%. The four are from one study, by way of a later paper's figure, of films rich in H whose ratio we took to be 1:1:1, and don't lie on one line: deuterium's slope up to 200 °C is 0.89 eV, and H's from 300 °C is 1.29. In crystalline ZnO, where we set no bar as measured slopes disagree, HSE06's diffusivity at 300 °C was about 85 times two measured ones, which traps may lower. Models of films' anneals and transistors' drift that were built on like calculations have missed their tests against measurements.", "cell": {"atoms": "In50 Ti10 O95", "side_Å": 12.61, "film's_density_g/cm³": 6.37}, "site": "cell 5, site 77, an O that was chosen at random, apart from its cell's others", "charges": [{"charge": "+1", "start": {"hydrogen_is": "a hydroxyl", "hydrogen": [{"nearest_O_Å": 0.975, "next_O_Å": 1.97, "between_those_O_Å": 2.87, "nearest_O's_metals": "In at 2.21 Å (6 O), In at 2.24 Å (6 O)", "Bader_charge_e": 0.57}]}, "search": "19 relaxations at neighbouring places, 32 NEBs and 45 saddles", "hops": [{"hop": "the proton moves to another O", "saddles_on_the_way": 1, "H_moves_Å": [2.71], "film's_change": {"furthest_move": "O by 0.50 Å", "bonds_broken": "1 In–O", "bonds_made": "1 In–O"}, "saddle": {"its_unstable_mode_moves_most": "H", "hydrogen": [{"nearest_O_Å": 0.97, "next_O_Å": 2.39, "between_those_O_Å": 3.3, "nearest_O's_metals": "Ti at 2.01 Å (5 O), In at 2.12 Å (6 O)", "Bader_charge_e": 0.57}], "atoms_within_3.5_Å_of_the_moving_H_xyz": "H 0.00 0.00 0.00; O -0.59 -0.11 0.76; O 1.81 0.99 -1.22; In -0.26 -2.18 1.09; O -0.90 1.05 -2.03; In 0.35 2.32 -0.77; Ti -0.67 1.52 1.92; O 1.97 -1.58 0.87; O -1.57 2.22 0.26; O -0.97 -2.42 -1.13; In -0.88 -0.95 -2.59; O 0.57 2.74 1.53; In 3.24 -0.09 -0.16; O 0.42 0.65 3.18; In -2.88 1.38 -1.26", "imaginary_wavenumber_cm⁻¹": 322}, "end": {"hydrogen_is": "a hydroxyl", "hydrogen": [{"nearest_O_Å": 0.996, "next_O_Å": 1.69, "between_those_O_Å": 2.67, "nearest_O's_metals": "Ti at 1.96 Å (5 O), In at 2.12 Å (6 O)", "Bader_charge_e": 0.61}]}, "end_over_the_start_eV": {"r²SCAN": 0.73, "HSE06": 0.72, "DD-PBE0": 0.72, "HISS": 0.77}, "barrier_eV": {"r²SCAN": 0.99, "HSE06": 1.03, "DD-PBE0": 1.03, "HISS": 1.12, "HSE06, relaxed": 1.02}, "barrier's_range_across_methods": {"eV": 0.12, "percent_of_their_mean": 12}, "zero-point_change_eV": -0.05, "rates": {"100 °C": {"prefactor_THz": 160.0, "log10_of_the_rate_per_second": {"r²SCAN": 0.8, "HSE06": 0.3, "DD-PBE0": 0.3, "HISS": -0.9, "HSE06, relaxed": 0.4}, "range_in_decades": 1.7, "H's_rate_over_D's": 1.4}, "250 °C": {"prefactor_THz": 140.0, "log10_of_the_rate_per_second": {"r²SCAN": 4.6, "HSE06": 4.2, "DD-PBE0": 4.2, "HISS": 3.4, "HSE06, relaxed": 4.3}, "range_in_decades": 1.2, "H's_rate_over_D's": 1.3}, "400 °C": {"prefactor_THz": 130.0, "log10_of_the_rate_per_second": {"r²SCAN": 6.7, "HSE06": 6.4, "DD-PBE0": 6.4, "HISS": 5.8, "HSE06, relaxed": 6.5}, "range_in_decades": 0.9, "H's_rate_over_D's": 1.3}}, "notes": ["At the end, relaxing in HSE06 led to another structure, with a move of 0.5 Å, so that has no value."]}, {"hop": "the proton moves to another O", "saddles_on_the_way": 2, "H_moves_Å": [4.79], "film's_change": {"furthest_move": "In by 0.70 Å", "move_over_0.5_Å": "1 In", "bonds_broken": "1 In–O", "bonds_made": "1 In–O"}, "saddle": {"its_unstable_mode_moves_most": "H", "hydrogen": [{"nearest_O_Å": 0.964, "next_O_Å": 2.12, "between_those_O_Å": 3.02, "nearest_O's_metals": "Ti at 1.97 Å (5 O), In at 2.13 Å (6 O)", "Bader_charge_e": 0.57}], "atoms_within_3.5_Å_of_the_moving_H_xyz": "H 0.00 0.00 0.00; O -0.15 -0.49 0.82; O -0.22 1.68 -1.28; In -1.32 -0.07 -1.92; O 2.28 0.50 -0.27; In 1.76 -0.22 1.71; O 0.13 -1.57 -1.93; Ti -1.59 -1.75 1.27; O -2.37 -1.30 -0.62; In -0.64 2.46 1.18; In 2.14 -1.43 -1.44; O 1.30 1.89 2.00; O -1.90 1.01 2.16; O 2.22 -2.05 0.63; In 1.81 1.85 -1.92", "imaginary_wavenumber_cm⁻¹": 257}, "end": {"hydrogen_is": "a hydroxyl", "hydrogen": [{"nearest_O_Å": 0.995, "next_O_Å": 1.68, "between_those_O_Å": 2.59, "nearest_O's_metals": "Ti at 1.98 Å (5 O), In at 2.17 Å (6 O), In at 2.57 Å (6 O)", "Bader_charge_e": 0.6}]}, "end_over_the_start_eV": {"r²SCAN": 0.53, "HSE06": 0.52, "DD-PBE0": 0.52, "HISS": 0.56, "HSE06, relaxed": 0.5}, "barrier_eV": {"r²SCAN": 1.06, "HSE06": 1.0, "DD-PBE0": 1.01, "HISS": 1.02, "HSE06, relaxed": 0.98}, "barrier's_range_across_methods": {"eV": 0.08, "percent_of_their_mean": 8}, "zero-point_change_eV": -0.01, "rates": {"100 °C": {"prefactor_THz": 14.0, "log10_of_the_rate_per_second": {"r²SCAN": -1.2, "HSE06": -0.4, "DD-PBE0": -0.5, "HISS": -0.6, "HSE06, relaxed": -0.1}, "range_in_decades": 1.1, "H's_rate_over_D's": 1.4}, "250 °C": {"prefactor_THz": 14.0, "log10_of_the_rate_per_second": {"r²SCAN": 3.0, "HSE06": 3.5, "DD-PBE0": 3.5, "HISS": 3.3, "HSE06, relaxed": 3.7}, "range_in_decades": 0.8, "H's_rate_over_D's": 1.3}, "400 °C": {"prefactor_THz": 14.0, "log10_of_the_rate_per_second": {"r²SCAN": 5.2, "HSE06": 5.7, "DD-PBE0": 5.6, "HISS": 5.5, "HSE06, relaxed": 5.8}, "range_in_decades": 0.6, "H's_rate_over_D's": 1.3}}}, {"hop": "the proton moves to another O", "saddles_on_the_way": 2, "H_moves_Å": [2.9], "film's_change": {"furthest_move": "O by 0.66 Å", "move_over_0.5_Å": "1 O and 1 In", "bonds_broken": "1 In–O", "bonds_made": "1 In–O"}, "saddle": {"its_unstable_mode_moves_most": "H", "hydrogen": [{"nearest_O_Å": 1.073, "next_O_Å": 1.45, "between_those_O_Å": 2.42, "nearest_O's_metals": "In at 2.07 Å (5 O), In at 2.19 Å (6 O), In at 2.21 Å (6 O)", "Bader_charge_e": 0.6}], "atoms_within_3.5_Å_of_the_moving_H_xyz": "H 0.00 0.00 0.00; O 0.43 0.88 -0.43; O 0.10 -1.00 1.05; In 2.05 -0.16 0.66; In -1.06 2.10 0.34; O -2.26 0.82 -1.03; O -0.24 -1.19 -2.37; In 1.04 0.73 -2.52; O 2.39 -0.70 -1.62; O 1.59 1.23 2.27; In -2.28 -1.16 -1.65; In -1.46 -2.14 1.78; In 1.37 -2.61 -1.87", "imaginary_wavenumber_cm⁻¹": 193}, "end": {"hydrogen_is": "a hydroxyl", "hydrogen": [{"nearest_O_Å": 0.976, "next_O_Å": 2.01, "between_those_O_Å": 2.79, "nearest_O's_metals": "In at 2.13 Å (5 O), In at 2.17 Å (6 O), In at 2.34 Å (6 O)", "Bader_charge_e": 0.59}]}, "end_over_the_start_eV": {"r²SCAN": 0.56, "HSE06": 0.63, "DD-PBE0": 0.63, "HISS": 0.72, "HSE06, relaxed": 0.6}, "barrier_eV": {"r²SCAN": 1.09, "HSE06": 1.17, "DD-PBE0": 1.17, "HISS": 1.31, "HSE06, relaxed": 1.12}, "barrier's_range_across_methods": {"eV": 0.23, "percent_of_their_mean": 19}, "zero-point_change_eV": -0.1, "rates": {"100 °C": {"prefactor_THz": 690.0, "log10_of_the_rate_per_second": {"r²SCAN": 0.2, "HSE06": -1.0, "DD-PBE0": -0.9, "HISS": -2.9, "HSE06, relaxed": -0.3}, "range_in_decades": 3.1, "H's_rate_over_D's": 2.0}, "250 °C": {"prefactor_THz": 340.0, "log10_of_the_rate_per_second": {"r²SCAN": 4.1, "HSE06": 3.2, "DD-PBE0": 3.3, "HISS": 1.9, "HSE06, relaxed": 3.7}, "range_in_decades": 2.2, "H's_rate_over_D's": 1.7}, "400 °C": {"prefactor_THz": 230.0, "log10_of_the_rate_per_second": {"r²SCAN": 6.2, "HSE06": 5.6, "DD-PBE0": 5.6, "HISS": 4.5, "HSE06, relaxed": 6.0}, "range_in_decades": 1.7, "H's_rate_over_D's": 1.5}}}]}, {"charge": "−1", "start": {"hydrogen_is": "H on metal", "hydrogen": [{"nearest_O_Å": 2.63, "its_metals": "In at 1.82 Å (4 O), In at 1.93 Å (5 O)", "Bader_charge_e": -0.44}]}, "search": "22 relaxations at neighbouring places, 17 NEBs and 21 saddles", "ionising": "It can give electrons to the conduction band, as it becomes a hydroxyl. In r²SCAN the lowest such way found has its top 1.11 eV over the start. That is only an upper bound, and has no rate, since the band lies well over its true edge at this k-point.", "hops": [{"hop": "H moves among the metals", "saddles_on_the_way": 1, "H_moves_Å": [2.2], "film's_change": {"furthest_move": "O by 1.35 Å", "move_over_0.5_Å": "3 O and 1 Ti", "bonds_broken": "1 In–O", "bonds_made": "2 In–O and 2 Ti–O"}, "saddle": {"its_unstable_mode_moves_most": "H", "hydrogen": [{"nearest_O_Å": 2.443, "its_metals": "In at 1.87 Å (5 O), In at 2.29 Å (5 O)", "Bader_charge_e": -0.46}], "atoms_within_3.5_Å_of_the_moving_H_xyz": "H 0.00 0.00 0.00; In -0.09 -1.64 0.88; In 0.23 2.20 -0.58; O -1.81 -0.25 1.62; O 2.02 -1.18 1.07; O 1.87 1.24 -1.32; O -1.03 1.20 -2.06; Ti -1.12 1.37 2.00; In -0.97 -0.81 -2.53; O -1.82 2.15 0.31; O -1.14 -2.34 -1.18; O 0.30 2.72 1.54; In 3.18 0.17 -0.15; O 0.25 0.69 3.15", "imaginary_wavenumber_cm⁻¹": 158}, "end": {"hydrogen_is": "H on metal", "hydrogen": [{"nearest_O_Å": 2.311, "its_metals": "In at 1.90 Å (5 O), Ti at 1.93 Å (5 O)", "Bader_charge_e": -0.5}]}, "end_over_the_start_eV": {"r²SCAN": 0.4, "HSE06": 0.49, "DD-PBE0": 0.49, "HISS": 0.54, "HSE06, relaxed": 0.47}, "barrier_eV": {"r²SCAN": 0.57, "HSE06": 0.66, "DD-PBE0": 0.65, "HISS": 0.76, "HSE06, relaxed": 0.67}, "barrier's_range_across_methods": {"eV": 0.19, "percent_of_their_mean": 29}, "zero-point_change_eV": -0.05, "rates": {"100 °C": {"prefactor_THz": 16.0, "log10_of_the_rate_per_second": {"r²SCAN": 5.5, "HSE06": 4.3, "DD-PBE0": 4.4, "HISS": 2.9, "HSE06, relaxed": 4.2}, "range_in_decades": 2.6, "H's_rate_over_D's": 1.3}, "250 °C": {"prefactor_THz": 12.0, "log10_of_the_rate_per_second": {"r²SCAN": 7.6, "HSE06": 6.7, "DD-PBE0": 6.8, "HISS": 5.8, "HSE06, relaxed": 6.6}, "range_in_decades": 1.8, "H's_rate_over_D's": 1.2}, "400 °C": {"prefactor_THz": 11.0, "log10_of_the_rate_per_second": {"r²SCAN": 8.8, "HSE06": 8.1, "DD-PBE0": 8.1, "HISS": 7.3, "HSE06, relaxed": 8.0}, "range_in_decades": 1.4, "H's_rate_over_D's": 1.2}}}, {"hop": "from H on metal to a hydroxyl", "saddles_on_the_way": 1, "H_moves_Å": [3.19], "film's_change": {"furthest_move": "O by 0.77 Å", "move_over_0.5_Å": "1 O and 1 Ti", "bonds_broken": "1 In–O", "bonds_made": "1 In–O and 1 Ti–O"}, "saddle": {"its_unstable_mode_moves_most": "H", "hydrogen": [{"nearest_O_Å": 1.4, "next_O_Å": 2.5, "between_those_O_Å": 3.06, "nearest_O's_metals": "Ti at 1.87 Å (4 O), In at 2.08 Å (5 O)", "its_metals": "In at 1.87 Å (4 O), In at 2.39 Å (5 O)", "Bader_charge_e": 0.03}], "atoms_within_3.5_Å_of_the_moving_H_xyz": "H 0.00 0.00 0.00; O -0.29 -0.61 -1.23; In 0.82 0.53 1.60; In 0.02 1.30 -2.00; O 1.50 -1.73 0.99; Ti 0.72 -2.09 -1.73; O -0.74 2.17 2.09; O 2.45 -1.57 -1.50; O -1.91 -2.52 1.28; O -2.15 1.58 -2.13", "imaginary_wavenumber_cm⁻¹": 1026}, "end": {"hydrogen_is": "a hydroxyl", "hydrogen": [{"nearest_O_Å": 0.968, "next_O_Å": 2.41, "between_those_O_Å": 3.35, "nearest_O's_metals": "Ti at 1.99 Å (5 O), In at 2.40 Å (6 O)", "Bader_charge_e": 0.57}], "trapped_electrons": {"of_the_highest_filled_level": "In with 3 O has 25% (and gains 0.67 e), In with 4 O has 16% (and gains 0.46 e)", "closest_of_those_metals": "In–In at 2.98 Å, against 3.75 in the perfect film"}}, "end_over_the_start_eV": {"r²SCAN": -0.24, "HSE06": -0.18, "DD-PBE0": -0.19, "HISS": 0.04, "HSE06, relaxed": -0.19}, "barrier_eV": {"r²SCAN": 0.8, "HSE06": 0.88, "DD-PBE0": 0.87, "HISS": 1.1, "HSE06, relaxed": 0.87}, "barrier's_range_across_methods": {"eV": 0.3, "percent_of_their_mean": 33}, "zero-point_change_eV": -0.1, "rates": {"100 °C": {"prefactor_THz": 1600.0, "log10_of_the_rate_per_second": {"r²SCAN": 4.4, "HSE06": 3.4, "DD-PBE0": 3.4, "HISS": 0.3, "HSE06, relaxed": 3.5}, "range_in_decades": 4.0, "H's_rate_over_D's": 2.8}, "250 °C": {"prefactor_THz": 640.0, "log10_of_the_rate_per_second": {"r²SCAN": 7.1, "HSE06": 6.4, "DD-PBE0": 6.4, "HISS": 4.2, "HSE06, relaxed": 6.4}, "range_in_decades": 2.9, "H's_rate_over_D's": 2.0}, "400 °C": {"prefactor_THz": 440.0, "log10_of_the_rate_per_second": {"r²SCAN": 8.6, "HSE06": 8.1, "DD-PBE0": 8.1, "HISS": 6.4, "HSE06, relaxed": 8.1}, "range_in_decades": 2.2, "H's_rate_over_D's": 1.7}}}]}], "note_on_the_runs": "A run of rough relaxations has up to four, with the time of all and the steps of the longest.", "run_times": ["rough r²SCAN relaxations of a search, in our DFT code, 12 runs (156 atoms): 233 to 1,040 s each on 4 vCPUs (AMD EPYC, Intel Xeon).", "rough r²SCAN bands, with their saddles and descents, in our DFT code, 49 runs (156 atoms): 252 to 6,503 s each on 4 vCPUs (AMD EPYC, Intel Xeon).", "r²SCAN saddle search and single point, in our DFT code, 6 runs (156 atoms): 217 to 438 s each on 8 vCPUs (AMD EPYC).", "single points in HSE06, DD-PBE0, HISS, with the search for lower states, in our DFT code, 8 runs (156 atoms): 41 to 62 s each on one H100.", "HSE06 saddle search and single point, in our DFT code, 5 runs (156 atoms): 30 to 69 s each on one H100.", "r²SCAN relaxation and single point, in our DFT code, 5 runs (156 atoms): 189 to 529 s each on 8 vCPUs (AMD EPYC).", "HSE06 relaxation and single point, in our DFT code, 5 runs (156 atoms): 23 to 38 s each on one H100.", "the whole cell's rough r²SCAN force constants, by finite differences, in our DFT code, 7 runs (156 atoms): 153 to 177 s each on one H100.", "single points in HSE06, DD-PBE0, HISS, with the search for lower states, in our DFT code (156 atoms): 884 s on 16 vCPUs (AMD EPYC).", "single points in HSE06, DD-PBE0, HISS, with the search for lower states, in our DFT code (156 atoms): 3,142 s on 32 vCPUs (Intel Xeon)."]}